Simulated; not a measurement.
{"formula": "Ag2CdSiSeS3", "space_group": "Cm", "property": "surface energy and band edges", "of": {"face": "(1 1 -1)", "terminations": ["half a plane of S, with Cd at 0.89 Å beneath it as cut", "half a plane of S, with Ag at 0.29 Å and S at 1.14 Å beneath it as cut"]}, "method": {"name": "r²SCAN on a slab", "program": "dft"}, "notes": ["The cut leaves half of one plane on each side, and a face that ends in a whole plane can have very different values.", "The cut breaks 5.5 Ag–S (2.53 to 2.55 Å), 4.1 Cd–S (2.58 Å) and 1.4 Si–S (2.14 Å) bonds per nm², for the two new faces together.", "The slab's two sides differ, so its energy and stress are their means, and any pair of numbers is in the order of the terminations.", "The slab is bare and stoichiometric. A learned potential (PET-OMat) chose its cut and starting positions, from which r²SCAN relaxed it, with its middle held.", "The remaining notes are on the crystal's structure and ground state.", "r²SCAN puts Cu's and Ag's filled d levels too high, so such a compound's gap is typically 0.6 to 1.1 eV too narrow, and can close."], "caution": "Some of these results are doubtful; see the notes after them.", "structure": {"cell": {"a": 8.005, "b": 7.876, "c": 7.055, "beta": 124.02}, "sites": [["Ag", "4b", 0, 0.2284, 0], ["Cd", "2a", 0.4811, 0, 0.4862], ["Si", "2a", 0.9773, 0, 0.4823], ["Se", "2a", 0.321, 0, 0.7285], ["S", "2a", 0.8676, 0, 0.6972], ["S", "4b", 0.3756, 0.2827, 0.2621]], "relaxed_in": "r²SCAN", "starting_structure": "a calculated one from the Open Quantum Materials Database", "slab": {"atoms": 64, "thickness_A": 20.2, "surface_cell": {"a": 7.05, "b": 10.71, "gamma": 104.7}}}, "values": {"mean_surface_energy_J_per_m2": null, "ionisation_energy_eV": null, "electron_affinity_eV": null}, "ground_state": {"method": "r²SCAN", "program": "dft", "energy_above_hull_meV_per_atom": 25, "magnetic_order": "none"}, "notes_on_the_results": {"notes": ["More than 3.5 Å below the face, neighbouring atoms move 0.7 Å against each other as the slab relaxes, so it may no longer be a piece of this crystal. So its figures are unreliable, and none is given as a value."], "on_the_method": {"known_error": "None applies, since it gives no value."}}, "run_times": {"this_property": ["The learned potential PET-OMat, first guess at the structure, which DFT may not use (8 atoms): 9 s on 4 vCPUs (Intel Xeon).", "The learned potential PET-OMat, screening and relaxations of candidate slabs, 4 runs (at most 128 atoms): from 50 s (1 face) to 3.8 min (13 faces) on 16 vCPUs, summing to 7.7 min.", "r²SCAN single point, 23 runs: from 23 s (48 atoms, 4 k-points, cell with vacuum) to 5.5 min (64 atoms, 50 k-points, cell with vacuum) on 16 vCPUs, summing to 36 min.", "r²SCAN single point, 6 runs: from 7 s (8 atoms, 63 k-points) to 54 s (24 atoms, 9 k-points, cell with vacuum) on 4 vCPUs, summing to 2.8 min.", "r²SCAN relaxation in a fixed cell, 9 runs (cell with vacuum): from 29 s (24 atoms, 9 k-points, 5 steps) to 2.4 min (64 atoms, 6 k-points, 11 steps) on 16 vCPUs, summing to 14 min.", "r²SCAN single point with band energies, 4 runs (cell with vacuum): from 56 s (40 atoms, 9 k-points, bands at 20 k-points) to 3.3 min (64 atoms, 15 k-points, bands at 22 k-points) on 16 vCPUs (AMD EPYC), summing to 8.3 min.", "r²SCAN single point with band energies, 2 runs (8 atoms, bands at 1 k-point): 9 s (45 k-points) and 13 s (75 k-points) on 4 vCPUs (AMD EPYC).", "HSE06 single point with band energies (8 atoms, 75 k-points, bands at 3 k-points): 36 s on 16 vCPUs (AMD EPYC).", "HSE06 single point, 2 runs (48 atoms, cell with vacuum): 35 min (4 k-points) and 41 min (6 k-points) on 16 vCPUs (AMD EPYC).", "Together these used 38 vCPU-hours.", "These runs were for 6 cuts of its faces together."]}}